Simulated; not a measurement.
{"formula": "LiTaO3", "space_group": "R3c", "property": "a dopant's or impurity's charge states, levels and formation energy", "of": {"defect": "Nb on Ta's site"}, "series": ["Guests on Ta's site in LiTaO3 (R3c)", "Nb on Ta's site in different crystals"], "results": {"r²SCAN": {"method": {"name": "r²SCAN supercell at one k-point, searched from several starting structures in PBEsol, corrected for its size, and set against HSE06's band edges, with the energies of the states that are stable or nearly so from a larger supercell of 190 atoms", "program": "VASP 6.6.1 for the supercells and the alignment of the band edges, and our DFT code for the host's permittivities, gap in HSE06 and competing phases, with our own scripts for the search, the relaxations and the size correction", "known_error": "As it's run here, against 33 measured levels of 4d and 5d metals on a site (21 in Si or Ge), this method was 0.18 eV off on average, or 14% of the gap (35% at worst), and mostly too high, where guessing mid-gap is 26% off. Any that it didn't find in the gap (5) count as at its edge. That passed our mark. The tests of the method as it's run here weren't blind: the calculation, and our rules for which values count, were refined after results on those cases had been seen, though nothing was fitted to them. Formation energies were checked only for 8 interstitial 3d metals in Si, and were 0.43 eV (16%) from measured ones on average, and mostly too low.", "formation_energies": "They are VASP's, all raised by 0.12 eV, which is our DFT code's difference from it on single points at a charge of 0, each with its own elements. That is because VASP's PAW files here are lighter. At a charge of +3 the shifted energy still lies about 0.13 eV above our DFT code's."}, "values": {"host_band_gap_in_HSE06_eV": 5.44, "stable_charges": [3, 0, -1], "further_charges_may_be_stable": true, "transition_levels": [{"charges": "+3/0", "above_valence_band_eV": 0.85, "below_conduction_band_eV": 4.59}, {"charges": "0/-1", "above_valence_band_eV": 4.87, "below_conduction_band_eV": 0.56}], "formation_energy_with_fermi_level_at_valence_band_top_eV": {"+3": -2.53, "+2": -1.59, "0": 0.02, "-1": 4.89, "-2": 10.53}, "formation_energy_with_fermi_level_in_mid_gap_eV": 0.02, "growth_for_these_energies": {"favours_the_defect": "most", "chemical_potentials_from_elements_at_0_K_eV": {"Nb": -7.72, "Ta": -8.46}, "in_equilibrium_with": ["solid LiNbO₃ from the Materials Project"]}, "unpaired_electrons": {"+3": 1, "0": 0, "-1": 1}}, "bader_charges": {"method": "Bader's partition of r²SCAN's density in our DFT code, on VASP's structures and spins, in units of e. They are usually much smaller than formal charges.", "by_the_cell's_charge": {"+3": {"guest": 2.82, "atom_that_it_replaces": 3.05, "nearest_neighbours": [{"element": "O", "count": 5, "mean_charge": -1.06, "in_the_perfect_crystal": -1.32}]}, "0": {"guest": 2.9, "atom_that_it_replaces": 3.05, "nearest_neighbours": [{"element": "O", "count": 6, "mean_charge": -1.29, "in_the_perfect_crystal": -1.32}]}, "−1": {"guest": 2.67, "atom_that_it_replaces": 3.05, "nearest_neighbours": [{"element": "O", "count": 6, "mean_charge": -1.31, "in_the_perfect_crystal": -1.32}]}}}, "second_code": {"method": "Our DFT code repeated the stable states in r²SCAN as single points on VASP's structures and spins, with its own PAW files and its own energies of the elements. It then searched each for a lower electronic state, with the spin free and the atoms held. The structures, the band edges, any change in a larger supercell and any hydrogen-like estimate are taken from the first calculation, so those aren't checked.", "levels_above_valence_band": {"(+3/0)": {"VASP_eV": 0.85, "dft_eV": 0.89, "difference_as_percent_of_the_gap": 0.8}, "(0/−1)": {"VASP_eV": 4.87, "dft_eV": 4.89, "difference_as_percent_of_the_gap": 0.3}}, "formation_energy_from_the_elements_in_mid_gap": {"VASP_eV": 0.64, "dft_eV": 0.77, "difference_as_percent": 19.1}, "search_by_charge": {"+3": "It found no state more than 0.05 eV lower.", "0": "It found no state more than 0.05 eV lower.", "−1": "It found no state more than 0.05 eV lower."}}, "g0w0": {"method": "Our DFT code ran G₀W₀ from r²SCAN, without spin–orbit coupling, on the host's own cell, with a k-mesh of 3×3×3, and on the defect's closed shells, with the supercell's 80 sites and one k-point. A closed shell's quasiparticle gives the level with the atoms held, and our own code corrects that for the cell's size, taking its charge as a point. VASP's energy of the relaxation that follows is added where an electron leaves, and subtracted where one arrives. A level that takes several electrons at once is the mean of its steps. These levels weren't converged in the cell's size or checked against measurements, and a d or f level can depend strongly on the functional from which G₀W₀ starts.", "host's_gap_eV": 5.8, "levels": {"(0/−1)": {"r²SCAN's_level_as_percent_of_HSE06's_gap": 90, "G₀W₀'s_level_above_its_valence_band_eV": 5.24, "as_percent_of_its_gap": 90, "steps": [{"from_charge": 0, "to_charge": -1, "G₀W₀'s_level_with_the_atoms_held_eV": 5.77, "r²SCAN's_relaxation_energy_eV": 0.55, "change_in_a_larger_supercell_eV": 0.02}]}}}}, "HSE06": {"method": {"name": "HSE06 supercell at one k-point, with the atoms relaxed from where r²SCAN left them after a search in PBEsol, and also from where the other hybrid did, and corrected for its size, with r²SCAN's changes of energy in a larger supercell of 190 atoms", "program": "Our DFT code, after the semilocal runs in VASP 6.6.1, with our own scripts for the search, the relaxations and the size correction", "known_error": "As it's run here, against 33 measured levels of 4d and 5d metals on a site (21 in Si or Ge), this method was 0.12 eV off on average, or 10% of the gap (32% at worst), and mostly too high, where guessing mid-gap is 26% off. Any that it didn't find in the gap (6) count as at its edge. That passed our mark. The tests of the method as it's run here weren't blind: the calculation, and our rules for which values count, were refined after results on those cases had been seen, though nothing was fitted to them."}, "values": {"host_band_gap_eV": 5.43, "stable_charges": [3, 0, -1, -2], "further_charges_may_be_stable": true, "transition_levels": [{"charges": "+3/0", "above_valence_band_eV": 0.98, "below_conduction_band_eV": 4.44}, {"charges": "0/-1", "above_valence_band_eV": 4.86, "below_conduction_band_eV": 0.57}, {"charges": "-1/-2", "above_valence_band_eV": 5.29, "below_conduction_band_eV": 0.14}]}}, "DD-RSH-CAM": {"method": {"name": "DD-RSH-CAM supercell at one k-point, with the atoms relaxed from where r²SCAN left them after a search in PBEsol, and also from where the other hybrid did, and corrected for its size, with r²SCAN's changes of energy in a larger supercell of 190 atoms", "program": "Our DFT code, after the semilocal runs in VASP 6.6.1, with our own scripts for the search, the relaxations and the size correction", "known_error": "As it's run here, against 31 measured levels of 4d and 5d metals on a site (21 in Si or Ge), this method was 0.17 eV off on average, or 13% of the gap (32% at worst), and mostly too high, where guessing mid-gap is 25% off. Any that it didn't find in the gap (6) count as at its edge. That passed our mark. It gave no value for 2 more. The tests of the method as it's run here weren't blind: the calculation, and our rules for which values count, were refined after results on those cases had been seen, though nothing was fitted to them."}, "values": {"host_band_gap_eV": 6.54, "stable_charges": [4, 3, 0, -1, -2], "further_charges_may_be_stable": true, "transition_levels": [{"charges": "+4/+3", "above_valence_band_eV": 1.71, "below_conduction_band_eV": 4.83}, {"charges": "+3/0", "above_valence_band_eV": 1.82, "below_conduction_band_eV": 4.73}, {"charges": "0/-1", "above_valence_band_eV": 5.51, "below_conduction_band_eV": 1.03}, {"charges": "-1/-2", "above_valence_band_eV": 6.01, "below_conduction_band_eV": 0.53}]}}}, "formation_energy_from_the_elements_in_mid_gap": {"about": "The guest comes from its element at 0 K, and any atom that it replaces returns to its own, so no compound limits their chemical potentials. The Fermi level is in the middle of HSE06's gap, and each method has its own lowest charge there. The elements have r²SCAN's structures and magnetic orders in each method, but for weak moments and moves worth under 0.05 eV, and any change that r²SCAN found in a larger supercell is added in each. Unless it's noted otherwise, the r²SCAN and rev-vdW-DF2 values are VASP's, shifted by our DFT code's difference from it on single points in r²SCAN. The HSE06 value comes from the same code and supercells as its levels, with no dispersion forces. The rev-vdW-DF2 value comes from single points in VASP on r²SCAN's structures and spins, at each charge within 0.5 eV of the lowest in r²SCAN. HSE06's and rev-vdW-DF2's formation energies haven't been checked against measurements. HSE06's value rests on elemental Nb and Ta, and a hybrid is poorly suited to a metal with partly filled d bands.", "r²SCAN": {"program": "VASP, shifted towards our DFT code", "charge": 0, "energy_eV": 0.77}, "HSE06": {"program": "our DFT code", "charge": 0, "energy_eV": 0.75, "by_charge_with_fermi_level_at_valence_band_top_eV": {"+3": -2.2, "0": 0.75, "−1": 5.61, "−2": 10.9}}, "rev-vdW-DF2": {"program": "VASP, shifted towards our DFT code", "charge": 0, "energy_eV": 0.7}, "agreement": {"on_the_sign": "they agree", "spread_eV": 0.07, "spread_as_percent_of_the_mean_size": 9}}, "explaining_quantities": {"about": "These are for the first supercell, and the charges that came out stable, except those whose energy is only an estimate. Each functional relaxes from the last one's structure, and stops once it's predicted to gain under 8 meV more (16 in r²SCAN, after its first step), so distances may be a few hundredths of an Å off its own minimum, or still the last one's. One k-point can split bonds that should be equal, by as much as 6% for a soft centre in a narrow gap, and so a splitting of that size doesn't show a real distortion. A guest's move off its site may be false too. Orbitals are Kohn–Sham ones at the supercell's one k-point, which misses the band edges, and count from that functional's own valence-band top with no correction for the cell's charge, so they aren't transition levels. The nearest atoms needn't all be bonded.", "host_band_edges_on_r²SCAN's_structure_with_the_mean_potentials_aligned": {"r²SCAN": {"valence_band_top_eV": 0.0, "conduction_band_bottom_eV": 4.33}, "HSE06": {"valence_band_top_eV": -0.72, "conduction_band_bottom_eV": 4.71}}, "host_static_permittivity_in_r²SCAN_principal_values": [34.2, 39.5, 39.5], "r²SCAN": {"moments_and_shares": "within VASP's atomic spheres", "nearest_atoms_of_the_replaced_atom_Å": {"O": [1.92, 1.92, 1.92, 2.06, 2.07, 2.07]}, "by_charge": {"+3": {"nearest_atoms_Å": {"O": [1.83, 1.85, 1.88, 2.04, 2.14, 2.25]}, "guest_off_its_site_Å": 0.4, "largest_move_of_a_host_atom_Å": 1.26, "the_cell's_moment_μB": 1, "moment_on_the_guest_μB": -0.02, "highest_filled_orbital": {"eV": 0.01, "percent_on_the_guest": 0}, "lowest_empty_orbital": {"eV": 0.74, "percent_on_the_guest": 0}}, "0": {"no_atom_moved_in_this_functional": true, "nearest_atoms_Å": {"O": [1.91, 1.91, 1.91, 2.08, 2.08, 2.08]}, "guest_off_its_site_Å": 0.02, "largest_move_of_a_host_atom_Å": 0.03, "the_cell's_moment_μB": 0, "highest_filled_orbital": {"eV": -0.05, "percent_on_the_guest": 0}, "lowest_empty_orbital": {"eV": 4.3, "percent_on_the_guest": 38}}, "-1": {"nearest_atoms_Å": {"O": [1.92, 1.97, 1.98, 2.06, 2.06, 2.1]}, "guest_off_its_site_Å": 0.05, "largest_move_of_a_host_atom_Å": 0.07, "the_cell's_moment_μB": 1, "moment_on_the_guest_μB": 0.49, "highest_filled_orbital": {"eV": 3.95, "percent_on_the_guest": 49}, "lowest_empty_orbital": {"eV": 4.41, "percent_on_the_guest": 4}}}}, "HSE06": {"moments_and_shares": "Hirshfeld's and Voronoi's, in our DFT code", "nearest_atoms_of_the_replaced_atom_Å": {"O": [1.91, 1.91, 1.91, 2.06, 2.06, 2.07]}, "by_charge": {"+4": {"is_settled": false, "nearest_atoms_Å": {"O": [1.8, 1.8, 1.84, 2.08, 2.12, 2.32]}, "guest_off_its_site_Å": 0.65, "largest_move_of_a_host_atom_Å": 1.5, "the_cell's_moment_μB": 0, "highest_filled_orbital": {"eV": 0.01, "percent_on_the_guest": 0}, "lowest_empty_orbital": {"eV": 5.3, "percent_on_the_guest": 12}}, "+3": {"nearest_atoms_Å": {"O": [1.82, 1.84, 1.87, 2.04, 2.13, 2.24]}, "guest_off_its_site_Å": 0.43, "largest_move_of_a_host_atom_Å": 1.27, "the_cell's_moment_μB": 1, "moment_on_the_guest_μB": 0.0, "highest_filled_orbital": {"eV": -0.01, "percent_on_the_guest": 0}, "lowest_empty_orbital": {"eV": 2.53, "percent_on_the_guest": 1}}, "0": {"nearest_atoms_Å": {"O": [1.89, 1.89, 1.89, 2.08, 2.08, 2.08]}, "guest_off_its_site_Å": 0.02, "largest_move_of_a_host_atom_Å": 0.02, "the_cell's_moment_μB": 0, "highest_filled_orbital": {"eV": -0.05, "percent_on_the_guest": 0}, "lowest_empty_orbital": {"eV": 5.47, "percent_on_the_guest": 28}}, "-1": {"nearest_atoms_Å": {"O": [1.9, 2.02, 2.03, 2.08, 2.08, 2.09]}, "guest_off_its_site_Å": 0.06, "largest_move_of_a_host_atom_Å": 0.09, "the_cell's_moment_μB": 1, "moment_on_the_guest_μB": 0.69, "highest_filled_orbital": {"eV": 4.07, "percent_on_the_guest": 57}, "lowest_empty_orbital": {"eV": 5.56, "percent_on_the_guest": 0}}, "-2": {"nearest_atoms_Å": {"O": [2.03, 2.04, 2.08, 2.1, 2.1, 2.11]}, "guest_off_its_site_Å": 0.08, "largest_move_of_a_host_atom_Å": 0.14, "the_cell's_moment_μB": 2, "moment_on_the_guest_μB": 1.29, "highest_filled_orbital": {"eV": 4.58, "percent_on_the_guest": 52}, "lowest_empty_orbital": {"eV": 5.53, "percent_on_the_guest": 0}}}}, "DD-RSH-CAM": {"moments_and_shares": "Hirshfeld's and Voronoi's, in our DFT code", "nearest_atoms_of_the_replaced_atom_Å": {"O": [1.9, 1.9, 1.91, 2.06, 2.06, 2.06]}, "by_charge": {"+4": {"nearest_atoms_Å": {"O": [1.79, 1.79, 1.83, 2.06, 2.1, 2.32]}, "guest_off_its_site_Å": 0.64, "largest_move_of_a_host_atom_Å": 1.53, "the_cell's_moment_μB": 0, "highest_filled_orbital": {"eV": 0.01, "percent_on_the_guest": 0}, "lowest_empty_orbital": {"eV": 6.49, "percent_on_the_guest": 12}}, "+3": {"nearest_atoms_Å": {"O": [1.81, 1.82, 1.86, 2.03, 2.12, 2.24]}, "guest_off_its_site_Å": 0.43, "largest_move_of_a_host_atom_Å": 1.3, "the_cell's_moment_μB": 1, "moment_on_the_guest_μB": -0.01, "highest_filled_orbital": {"eV": 0.0, "percent_on_the_guest": 0}, "lowest_empty_orbital": {"eV": 4.24, "percent_on_the_guest": 1}}, "0": {"nearest_atoms_Å": {"O": [1.87, 1.88, 1.88, 2.07, 2.07, 2.08]}, "guest_off_its_site_Å": 0.02, "largest_move_of_a_host_atom_Å": 0.03, "the_cell's_moment_μB": 0, "highest_filled_orbital": {"eV": -0.04, "percent_on_the_guest": 0}, "lowest_empty_orbital": {"eV": 6.62, "percent_on_the_guest": 24}}, "-1": {"nearest_atoms_Å": {"O": [1.9, 2.02, 2.02, 2.07, 2.07, 2.08]}, "guest_off_its_site_Å": 0.06, "largest_move_of_a_host_atom_Å": 0.09, "the_cell's_moment_μB": 1, "moment_on_the_guest_μB": 0.73, "highest_filled_orbital": {"eV": 4.15, "percent_on_the_guest": 60}, "lowest_empty_orbital": {"eV": 6.69, "percent_on_the_guest": 0}}, "-2": {"nearest_atoms_Å": {"O": [2.04, 2.05, 2.09, 2.1, 2.11, 2.12]}, "guest_off_its_site_Å": 0.08, "largest_move_of_a_host_atom_Å": 0.15, "the_cell's_moment_μB": 2, "moment_on_the_guest_μB": 1.41, "highest_filled_orbital": {"eV": 4.74, "percent_on_the_guest": 58}, "lowest_empty_orbital": {"eV": 6.65, "percent_on_the_guest": 0}}}}}, "structure": {"host": {"relaxed_in": "r²SCAN", "relaxed_by": "our DFT code", "cell": {"a": 5.137, "c": 13.801}, "sites": [["Li", "6a", 0, 0, 0], ["Ta", "6a", 0, 0, 0.2171], ["O", "18b", 0.0471, 0.3436, 0.286]], "starting_structure": "a measured one from the Crystallography Open Database"}, "defect_in_r²SCAN": {"supercell_vectors_Å": [[5.137, -8.898, 0.0], [-5.137, -8.898, 0.0], [-5.137, -2.966, -9.201]], "the_16_nearest_atoms_from_the_guest_by_charge_Å": {"+3": [["O", -0.85, 1.16, 1.12], ["O", 0.81, 1.05, -1.28], ["O", 1.49, -0.53, 1.02], ["O", -1.61, -0.21, -1.23], ["O", -0.34, -2.11, 0.13], ["O", 0.41, -1.97, -1.03], ["Li", -0.14, 2.81, -0.66], ["Li", -0.18, -0.36, -3.21], ["Li", 2.5, 1.14, 1.73], ["O", 1.42, 2.76, 1.02], ["Li", 2.63, -1.9, -0.5], ["Li", -2.73, -1.88, -0.8], ["Li", -2.74, 1.1, 1.74], ["Ta", -0.12, 2.62, 2.4], ["O", -2.02, 2.65, -1.28], ["Ta", 2.55, 1.11, -2.28]], "0": [["O", 1.64, -0.2, 0.94], ["O", -0.64, 1.53, 0.93], ["O", -1.0, -1.32, 0.94], ["O", -1.56, 0.16, -1.36], ["O", 0.65, -1.43, -1.36], ["O", 0.92, 1.28, -1.36], ["Li", 0.0, 0.01, -2.98], ["Li", -2.55, -1.49, -0.71], ["Li", -0.01, 2.96, -0.69], ["Li", 2.56, -1.48, -0.71], ["Li", -0.01, -2.97, 1.6], ["Li", 2.57, 1.49, 1.61], ["Li", -2.57, 1.5, 1.62], ["O", 1.93, -2.92, 0.94], ["O", 1.57, 3.12, 0.94], ["O", -3.49, -0.2, 0.95]], "-1": [["O", 1.64, -0.22, 0.98], ["O", -0.71, 1.55, 1.0], ["O", -1.06, -1.31, 1.04], ["O", 0.89, 1.29, -1.34], ["O", 0.57, -1.5, -1.3], ["O", -1.61, 0.15, -1.33], ["Li", -0.03, -0.02, -2.93], ["Li", 2.51, -1.49, -0.68], ["Li", -0.03, 2.94, -0.65], ["Li", -2.58, -1.49, -0.66], ["Li", 2.53, 1.48, 1.63], ["Li", -0.05, -2.96, 1.62], ["Li", -2.6, 1.46, 1.65], ["O", 1.88, -2.94, 0.98], ["O", 1.53, 3.13, 1.0], ["O", -3.54, -0.22, 0.99]]}}}, "notes": {"on all the methods": ["Charges from +4 to −2 were calculated, in a supercell of 80 atoms whose images lie 10.3 Å apart. There, at one mean-value k-point, away from Γ, VASP relaxed 83 defect structures with PBEsol, and then, with r²SCAN, the best at each charge that the defect held. A relaxation stops, often at its first step in the second functional, once it is predicted to gain under 4 meV more in the first or 8 meV in the second (16 after its first step), and that gain is counted. One that runs out of steps may have up to 50 meV left. The size correction (after Kumagai and Oba) uses a static permittivity of 34 to 39 by axis. Of the structures in PBEsol, 44 began from random distortions, at charges of +4, +3, +2, 0 and −1, and 33 of these came to no usable end. Where PBEsol left other forms near the best there, the lowest few were relaxed in r²SCAN too. That stage found no clearly lower state that is counted.", "An electron that might trap itself beside it wasn't sought.", "Only the nearest neighbours are listed, so longer bonds may be left out.", "Every value leaves out spin–orbit coupling, which in r²SCAN narrows the host's gap by 0.12 eV (3%).", "The host was relaxed with its symmetry kept. On a coarser k-mesh that both codes took, VASP's gap with the supercell's PAW files differs from our DFT code's in HSE06 by −0.098 eV (−1.8%), and in DD-RSH-CAM by −0.198 eV (−3.0%). The conduction-band bottom is set by our DFT code's gap, so depths below it from VASP's cells would change by as much against VASP's own.", "DD-RSH-CAM's share of exact exchange comes from the electronic permittivity in r²SCAN, and wasn't made self-consistent. Fitted to the screening in the random-phase approximation on r²SCAN's bands, its inverse range is 1.42 Å⁻¹.", "The search can still miss a lower structure. In 91 settled defects of a random sample, twelve further random starting structures at each charge that they held lowered the least energy at some Fermi level by over 0.1 eV in 11, in r²SCAN's first supercell. The median of those falls was 0.4 eV (17% of the gap), and the largest 1.9 eV. Counting unstable charges too, 27 of 424 states fell by over 0.1 eV. This record's values include no such further random structures.", "To scale any error here, 0.1 eV is 1.8% of this crystal's gap in HSE06. The tests and other runs of ours that the methods' notes cite mostly used earlier builds of the programs."], "on r²SCAN": ["Aligned by the mean electrostatic potential, HSE06's valence-band top lies 0.72 eV below r²SCAN's, and its conduction-band bottom 0.38 eV above r²SCAN's, whose gap is 4.33 eV with the supercell's settings. Unless it is said below, a deep level stays put while those edges move, so its depth changes by that edge's shift.", "With r²SCAN, VASP also relaxed the states that are stable or nearly so in a larger supercell, of 190 atoms whose images lie 13.7 Å apart, and corrected them likewise. That changed their energies by 0.00 eV at +3, −0.01 eV at +2, 0.00 eV at +1 with the hole trapped, −0.01 eV at 0 and +0.01 eV at −1. The results include those changes, while the structures and the relaxation that follows a capture are the first cell's. Any other charge takes the change of the nearest one that was repeated without a trapped carrier. Counting from the valence-band top, the first cell alone gave (+3/0) at 0.85 eV; (0/−1) at 4.86 eV.", "Where one more hole or electron leaves the structure and the other spins much as they were, the number of such carriers that are taken to move with their band edge grows by at most one, and beyond the stable charges it doesn't fall. ", "The level (+3/0) takes more than one electron at once, but there the charge +2 lies 0.09 eV higher and +1 lies 0.03 eV higher with its hole self-trapped (and its self-interaction taken out), so near that a negative U isn't shown.", "At a charge of 0, it has 6 O at 1.91 to 2.08 Å, where Ta had 6 O at 1.91 to 2.07 Å. At a charge of −1, with one unpaired electron and 51% of the atoms' spin on one Nb, it has 6 O at 1.92 to 2.10 Å, where Ta had 6 O at 1.91 to 2.07 Å. At a charge of +3, with one unpaired electron and 77% of the atoms' spin on two O, it has 6 O at 1.83 to 2.25 Å, where Ta had 6 O at 1.91 to 2.07 Å, and lies 0.4 Å off the site, and one O atom has moved 1.3 Å off its site, and two O have formed a bond of 1.38 Å.", "At a charge of +3 the defect can capture an electron from the conduction-band bottom, which frees 4.50 eV. Of that relaxation, 0.41 eV is the correction for the cell's size, mostly for the ions' polarisation beyond it. The motion and its forces are only those within the cell. By the forces that set off that motion, the phonons' mean energy is 78 meV, and so the Huang–Rhys factor is 17. That makes the band 0.76 eV wide at half its height in the cold, and 0.80 eV at 300 K. The two states' parabolas cross 1.9 eV up, which is the classical barrier to capture without light. Any error in HSE06's gap passes into these energies. This capture is at the level (+3/+2), 0.94 eV above the valence-band top and 4.50 eV below the conduction-band bottom. That isn't among the levels above, since the state at a charge of +2 misses being stable by 0.09 eV where it comes nearest. In that state, it has 6 O at 1.85 to 2.16 Å, where Ta had 6 O at 1.91 to 2.07 Å, and lies 0.3 Å off the site, and one O atom has moved 1.0 Å off its site, and two O have formed a bond of 1.51 Å. Stiff modes rule the phonons' mean energy, so the Huang–Rhys factor is a lower bound. This isn't the light of a transition within Nb's own d or f shells, which wasn't calculated. In our tests of an earlier version of this method in GaN, emission peaks were 0.15 to 0.9 eV too low, or 4 to 26% of its gap.", "Where Nb has a partly filled d or f shell, its levels are less sure, since r²SCAN misplaces such a shell.", "These further numbers aren't settled. A state at a charge of +4 isn't counted, since this method can't put a further, loosely held hole on the same footing as the trapped first one. If it is counted, then by r²SCAN's own states, at +4, +3, +2, 0, −1 and −2, without the trapped one, (+4/+3) lies 0.02 eV above the valence-band top.", "With the Fermi level at the valence-band top, the formation energy is −0.80 eV at a charge of +1. By these runs that charge is never stable.", "O₂ is taken as no richer than at 1000 K and 1 bar, and all else is at 0 K. With the Fermi level less than 0.84 eV above the valence-band top, or less than 0.54 eV below the conduction-band bottom, its energy is below zero, so it would form until it had pushed the Fermi level back.", "At a charge of −2, where it isn't stable, the last carriers may be the band's own, which only so small a cell holds near the defect. By this method, the last hole at a charge of +3 is bound hardly more deeply, if at all, than one that traps itself in the perfect crystal, which gains 0.79 eV with its self-interaction avoided. So it may belong or pass to the host, and that charge may not be stable. In such a compound of Ta, HSE06's gap may be too wide as well as too narrow, and the levels' depths err with it. The edges' error also passes into the formation energies of charged states, and of those with a shallow or localised carrier.", "At a charge of +3, some of the holes are in a bond between the host's own O atoms. In r²SCAN the lowest such bond that we found in the perfect crystal, calculated likewise, has its own level (+2/0) 0.78 eV above the valence-band top. To move two of the defect's holes into one far away would cost 0.18 eV at +3.", "The chemical potentials rest on energies at 0 K in r²SCAN, by our DFT code, of the elements, the host and any competing phases, each relaxed within its symmetry and searched for lower magnetic states in small cells. Those phases were picked from lists of known and predicted crystals by earlier calculations and learned potentials' estimates, so one may have been missed. Unmeasured cells that seem to be only the host with a little of the guest weren't counted.", "The formation energy depends only on the difference between the two chemical potentials, and other pairs may give the same."], "on HSE06": ["Our DFT code then relaxed the perfect cell and eight of the defect's structures in HSE06, on the same lattice. The perfect cell's atoms moved by up to 0.02 Å, which gained 0.08 eV, and the defect's structures were given the same moves beforehand. The valence-band top and the gap of 5.43 eV are HSE06's by our DFT code for the crystal's own cell, whose atoms were relaxed likewise, but on a k-mesh and with its symmetry kept. That narrowed the gap by 0.01 eV.", "At a charge of +4, some of the holes are in a bond between the host's own O atoms. In HSE06 the lowest such bond that we found in the perfect crystal, calculated likewise, has its own level (+2/0) 0.88 eV above the valence-band top. The defect's state in HSE06 lies only 0.15 eV lower than it would with such holes in such bonds far away (by that bond's energy in the first supercell), so they are taken as the host's, and that method counts no charge from +4 up. Whether a charge more positive than +3 is stable isn't known.", "At each structure's end our DFT code searched for a lower electronic state, with the net spin free. The atoms were held in that search, so it can miss a state that is lower only once they have moved. For the states that count it found none more than 0.03 eV lower.", "At a charge of −2 the defect was also relaxed from the structure and spin that it has in DD-RSH-CAM, which gave the state that counts, whose gain on relaxing is from there.", "With r²SCAN, VASP also relaxed the states that are stable or nearly so in a larger supercell, of 190 atoms whose images lie 13.7 Å apart, and corrected them likewise. That changed their energies by 0.00 eV at +3, −0.01 eV at +2, 0.00 eV at +1, −0.01 eV at 0 and +0.01 eV at −1. HSE06 wasn't run in that cell, and its energies at those charges are given the same changes. Any other charge takes the change of the nearest one that was repeated without a trapped carrier. Where its own hole is spread and not trapped, that state takes the change of the one without it.", "As the Fermi level rises through the gap, the defect's charge seems to go from +4 to +3, then 0, then −1, then −2. (+4/+3) isn't settled, and came out 0.94 eV above the valence-band top and 4.49 eV below the conduction-band bottom. (+3/0) lies 0.98 eV above the valence-band top and 4.44 eV below the conduction-band bottom. It takes more than one electron at once (negative U), and there the charge +2 lies 0.04 eV higher and +1 lies 0.31 eV higher. (0/−1) lies 4.86 eV above the valence-band top and 0.57 eV below the conduction-band bottom. (−1/−2) lies 5.29 eV above the valence-band top and 0.14 eV below the conduction-band bottom.", "Counting from the valence-band top, the study from r²SCAN's energies, in HSE06's gap of 5.44 eV on r²SCAN's structure, has (+3/0) at 0.85 eV; (0/−1) at 4.87 eV.", "At a charge of −1, with one unpaired electron and 69% of the atoms' spin on one Nb, it has 6 O at 1.90 to 2.09 Å, where Ta had 6 O at 1.90 to 2.07 Å. At a charge of −2, with two unpaired electrons and 65% of the atoms' spin on one Nb, it has 6 O at 2.03 to 2.11 Å, where Ta had 6 O at 1.90 to 2.07 Å. At a charge of +3, with one unpaired electron and 90% of the atoms' spin on two O, it has 6 O at 1.82 to 2.24 Å, where Ta had 6 O at 1.90 to 2.07 Å, and lies 0.4 Å off the site, and one O atom has moved 1.3 Å off its site, and two O have formed a bond of 1.30 Å. At a charge of +4, it has 5 O at 1.80 to 2.12 Å, where Ta had 6 O at 1.90 to 2.07 Å (of which 1 O is now 2.32 Å away), and lies 0.7 Å off the site, and one O atom has moved 1.5 Å off its site, and two O have formed a bond of 1.43 Å.", "The defect's own relaxation in HSE06 gained 1.61 eV at +4, 0.12 eV at +3, 0.04 eV at +2, 0.02 eV at +1, 0.00 eV at 0, 0.08 eV at −1 and 0.02 eV at −2.", "The following capture's numbers are only for information, and aren't settled, since one of its two states isn't counted as stable. At a charge of +3 the defect can capture an electron from the conduction-band bottom, which frees 4.40 eV. The atoms then move, by 2.9 amu^½ Å in mass-weighted distance, and give 1.73 eV to phonons, so the emission peaks at 2.67 eV. Of that relaxation, 0.44 eV is the correction for the cell's size, mostly for the ions' polarisation beyond it. The motion and its forces are only those within the cell. By the forces that set off that motion, the phonons' mean energy is 98 meV, and so the Huang–Rhys factor is 18. That makes the band 0.97 eV wide at half its height in the cold, and 0.99 eV at 300 K. The two states' parabolas cross 1.0 eV up, which is the classical barrier to capture without light. Any error in HSE06's gap passes into these energies. This capture is at the level (+3/+2), 1.02 eV above the valence-band top and 4.40 eV below the conduction-band bottom. That isn't among the levels above, since the state at a charge of +2 misses being stable by 0.04 eV where it comes nearest. In that state, it has 6 O at 1.84 to 2.14 Å, where Ta had 6 O at 1.90 to 2.07 Å, and lies 0.3 Å off the site, and one O atom has moved 1.0 Å off its site, and two O have formed a bond of 1.47 Å.", "Where Nb has a partly filled d or f shell, its levels are less sure, since its starting structures and spins come from semilocal functionals, and a hybrid too can misplace such a shell. That near the conduction-band bottom, and at so high a charge, (−1/−2) may not lie in the gap at all, given the error of the correction for the cell's size.", "In the study in r²SCAN, the last hole at a charge of +3 is bound hardly more deeply, if at all, than one that traps itself in the perfect crystal, which gains 0.79 eV with its self-interaction avoided. So it may belong or pass to the host, and that charge may not be stable. In such a compound of Ta, HSE06's gap may be too wide as well as too narrow, and the levels' depths err with it.", "The search can miss holes that are trapped on separate anions, and the hybrid was given a further start for them only where its notes say so, on one choice of atoms. So a state with several holes may lie lower than any here, by some tenths of an eV or more, which would move or add levels on the valence band's side.", "At a charge of +3, some of the holes are in a bond between the host's own O atoms. In HSE06 the lowest such bond that we found in the perfect crystal, calculated likewise, has its own level (+2/0) 0.88 eV above the valence-band top. To move two of the defect's holes into one far away would cost 0.51 eV at +3.", "This Nb has no valence electron left to give once the defect's charge is 0, so at +4 the further holes are on the host's atoms."], "on DD-RSH-CAM": ["Our DFT code then relaxed the perfect cell and eight of the defect's structures in DD-RSH-CAM, on the same lattice. The perfect cell's atoms moved by up to 0.04 Å, which gained 0.30 eV, and the defect's structures were given the same moves beforehand. The valence-band top and the gap of 6.54 eV are DD-RSH-CAM's by our DFT code for the crystal's own cell, whose atoms were relaxed likewise, but on a k-mesh and with its symmetry kept. That narrowed the gap by 0.01 eV. DD-RSH-CAM's share of exact exchange falls from 100% at short range to 22% at long range, which is the inverse of the crystal's electronic permittivity, and is half way between at 0.3 Å. Where a band edge is made of d levels whose shell isn't full, DD-RSH-CAM's gap can be far too wide: by 1 to 3 eV in the monoxides from MnO to NiO (Liu et al., 2020, J. Phys.: Condens. Matter 32, 015502). In our tests it is 0.7 eV too wide in TiO₂, whose shell is empty, and in LiCoO₂, whose cobalt has no moment, it is 6.5 eV where HSE06 gives 4.2.", "At each structure's end our DFT code searched for a lower electronic state, with the net spin free. The atoms were held in that search, so it can miss a state that is lower only once they have moved. At a charge of −2 the state that counts is that search's, with two unpaired electrons, and lies 0.62 eV below the state with no net spin from which the search began, which is part of its gain on relaxing.", "At a charge of −2 the defect was also relaxed from the structure and spin that it has in HSE06, which gave no clearly lower state that it holds tightly.", "With r²SCAN, VASP also relaxed the states that are stable or nearly so in a larger supercell, of 190 atoms whose images lie 13.7 Å apart, and corrected them likewise. That changed their energies by 0.00 eV at +3, −0.01 eV at +2, 0.00 eV at +1, −0.01 eV at 0 and +0.01 eV at −1. DD-RSH-CAM wasn't run in that cell, and its energies at those charges are given the same changes. Any other charge takes the change of the nearest one that was repeated without a trapped carrier. Where its own hole is spread and not trapped, that state takes the change of the one without it.", "As the Fermi level rises through the gap, the defect's charge goes from +4 to +3, then 0, then −1, then −2. (+4/+3) lies 1.71 eV above the valence-band top and 4.83 eV below the conduction-band bottom. (+3/0) lies 1.82 eV above the valence-band top and 4.73 eV below the conduction-band bottom. It takes more than one electron at once (negative U), and there the charge +2 lies 0.07 eV higher and +1 lies 0.11 eV higher. (0/−1) lies 5.51 eV above the valence-band top and 1.03 eV below the conduction-band bottom. (−1/−2) lies 6.01 eV above the valence-band top and 0.53 eV below the conduction-band bottom.", "Counting from the valence-band top, the study from r²SCAN's energies, in HSE06's gap of 5.4 eV, has (+3/0) at 0.85 eV; (0/−1) at 4.87 eV. That puts (+3/0) 4.59 eV and (0/−1) 0.56 eV below HSE06's conduction-band bottom.", "At a charge of 0, it has 6 O at 1.87 to 2.08 Å, where Ta had 6 O at 1.90 to 2.07 Å. At a charge of −1, with one unpaired electron and 72% of the atoms' spin on one Nb, it has 6 O at 1.90 to 2.08 Å, where Ta had 6 O at 1.90 to 2.07 Å. At a charge of −2, with two unpaired electrons and 70% of the atoms' spin on one Nb, it has 6 O at 2.04 to 2.12 Å, where Ta had 6 O at 1.90 to 2.07 Å. At a charge of +3, with one unpaired electron and 92% of the atoms' spin on two O, it has 6 O at 1.81 to 2.24 Å, where Ta had 6 O at 1.90 to 2.07 Å, and lies 0.4 Å off the site, and one O atom has moved 1.3 Å off its site, and two O have formed a bond of 1.28 Å. At a charge of +4, it has 5 O at 1.79 to 2.10 Å, where Ta had 6 O at 1.90 to 2.07 Å (of which 1 O is now 2.32 Å away), and lies 0.6 Å off the site, and one O atom has moved 1.5 Å off its site, and two O have formed a bond of 1.41 Å.", "The defect's own relaxation in DD-RSH-CAM gained 2.37 eV at +4, 0.21 eV at +3, 0.08 eV at +2, 0.05 eV at +1, 0.01 eV at 0, 0.14 eV at −1 and 0.81 eV at −2.", "The following capture's numbers are only for information, and aren't settled, since one of its two states isn't counted as stable. At a charge of +3 the defect can capture an electron from the conduction-band bottom, which frees 4.66 eV. The atoms then move, by 2.9 amu^½ Å in mass-weighted distance, and give 1.85 eV to phonons, so the emission peaks at 2.81 eV. Of that relaxation, 0.46 eV is the correction for the cell's size, mostly for the ions' polarisation beyond it. The motion and its forces are only those within the cell. By the forces that set off that motion, the phonons' mean energy is 103 meV, and so the Huang–Rhys factor is 18. That makes the band 1.03 eV wide at half its height in the cold, and 1.05 eV at 300 K. The two states' parabolas cross 1.1 eV up, which is the classical barrier to capture without light. Any error in DD-RSH-CAM's gap passes into these energies. This capture is at the level (+3/+2), 1.88 eV above the valence-band top and 4.66 eV below the conduction-band bottom. That isn't among the levels above, since the state at a charge of +2 misses being stable by 0.07 eV where it comes nearest. In that state, it has 6 O at 1.84 to 2.13 Å, where Ta had 6 O at 1.90 to 2.07 Å, and lies 0.3 Å off the site, and one O atom has moved 1.1 Å off its site, and two O have formed a bond of 1.44 Å.", "Where Nb has a partly filled d or f shell, its levels are less sure, since its starting structures and spins come from semilocal functionals, and a hybrid too can misplace such a shell.", "In the study in r²SCAN, the last hole at a charge of +3 is bound hardly more deeply, if at all, than one that traps itself in the perfect crystal, which gains 0.79 eV with its self-interaction avoided. So it may belong or pass to the host, and that charge may not be stable.", "The search can miss holes that are trapped on separate anions, and the hybrid was given a further start for them only where its notes say so, on one choice of atoms. So a state with several holes may lie lower than any here, by some tenths of an eV or more, which would move or add levels on the valence band's side.", "At a charge of +4 or +3, some of the holes are in a bond between the host's own O atoms. In DD-RSH-CAM the lowest such bond that we found in the perfect crystal, calculated likewise, has its own level (+2/0) 1.66 eV above the valence-band top. To move two of the defect's holes into one far away would cost 0.23 eV at +4 (by that bond's energy in the first supercell) and 0.43 eV at +3. The perfect crystal wasn't tried with several such bonds, which may attract each other, so a level at which a second one forms may still be the host's.", "This Nb has no valence electron left to give once the defect's charge is 0, so at +4 the further holes are on the host's atoms."]}, "run_times": ["HSE06 single point, with a search for lower states, in our DFT code, 2 runs (80 atoms): 397 to 482 s each on 8 vCPUs (AMD EPYC, Intel Xeon).", "HSE06 relaxation, with a search for lower states, in our DFT code, 10 runs (80 atoms): 239 to 3,059 s each on 8 vCPUs (AMD EPYC, Intel Xeon).", "HSE06 band edges of the host in our DFT code (10 atoms): 16 s on 16 vCPUs (AMD EPYC).", "HSE06 relaxation of the host's own cell in our DFT code (10 atoms): 72 s on 8 vCPUs (Intel Xeon).", "HSE06 band edges of the host in our DFT code (10 atoms): 183 s on 8 vCPUs (Intel Xeon).", "DD-RSH-CAM single point, with a search for lower states, in our DFT code, 2 runs (80 atoms): 348 to 613 s each on 8 vCPUs (AMD EPYC, Intel Xeon).", "DD-RSH-CAM relaxation, with a search for lower states, in our DFT code, 10 runs (80 atoms): 610 to 21,045 s each on 8 vCPUs (AMD EPYC, Intel Xeon).", "DD-RSH-CAM band edges of the host in our DFT code (10 atoms): 32 s on 16 vCPUs (AMD EPYC).", "DD-RSH-CAM relaxation of the host's own cell in our DFT code (10 atoms): 115 s on 8 vCPUs (AMD EPYC).", "DD-RSH-CAM band edges of the host in our DFT code (10 atoms): 120 s on 8 vCPUs (AMD EPYC).", "HSE06 single point of a reference in our DFT code, 2 runs (1 atoms): 20 to 27 s each on 8 vCPUs (AMD EPYC).", "r²SCAN single point, with a search for lower states, in our DFT code, 4 runs (80 atoms): 76 to 220 s each on 8 vCPUs (AMD EPYC, Intel Xeon).", "r²SCAN single point of a reference in our DFT code, 2 runs (1 atoms): 4 to 5 s each on 8 vCPUs (AMD EPYC).", "G₀W₀ of the host in our DFT code (10 atoms): 7 s on 16 vCPUs (AMD EPYC).", "G₀W₀ of a doped supercell in our DFT code (80 atoms): 68 s on 16 vCPUs (Intel Xeon)."]}